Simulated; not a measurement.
{"material": "amorphous SiO₂/largely crystalline HfO₂ with an oxide layer of 75% Ta and 25% Dy", "family": "dipole layers between amorphous silica and largely crystalline hafnia", "design": {"dopant": "Dy", "codopant": "Ta", "share": 75}, "added_cations_1e14_per_cm2": {"Dy": 1.81, "Ta": 5.44}, "method": "Learned potentials made this structure. NEP89 quenched the two films, and PET-MAD relaxed them, and then, with every mass set to 25 u, melted the middle of the stack at 5000 K, held it at 3200 K for 4.5 ps, cooled it to 1400 K in 9 ps and then to 100 K, and relaxed it. r²SCAN in our DFT code at 500 eV (PAW, Γ point, dipole correction) then relaxed it for up to 12 steps, towards 0.12 eV/Å. Atoms tagged 0 stayed where the potentials put them, and those tagged 2 moved as one body. The undoped stacks' and crystalline oxides' values were calculated beforehand in our DFT code, with the same PAW files. A threshold shift is the vacuum step of a blank, which is the same stack with a layer of HfO₂, less this stack's. The learned potential is poor for open 4f shells, so it melted Y in place of Dy, and only the DFT relaxation tells the two apart. There Dy is trivalent, with its 4f electrons held in the core, so their levels are left out of the gap.", "check_against_measurements": "This method missed its check: for six elements, differences between mean shifts were 0.32 V off, where 0.25 was allowed and predicting no change gives 0.44. That supports a large change's direction, and not its size. The other quantities are unchecked. Measured with Dy alone, in other stacks: about −0.25 V from a 1 nm cap, of which an unknown share reached the interface (Van Elshocht et al., Journal of Vacuum Science and Technology B 27, 209, 2009).", "limits": "There is no silicon channel, gate metal or fixed charge, and the layer was put at the interface by hand. The potentials have no explicit long-range electrostatics. PET-MAD's energies favour large dipoles more than r²SCAN's do, so it probably exaggerates differences between layers. The slab's free faces can set its gap. The melt's height is fixed by an assumed volume for each oxide, which the added thickness mostly repeats.", "note": "This is one small glass. Its step scatters from glass to glass by 0.6 to 1.2 V, depending on the layer, so only the mean of many is a prediction. A state's shares are as our DFT code divides it among the atoms, and another division would give other shares.", "caution": "Some of these results are doubtful; see the notes after them.", "zero_of_the_shifts": "The blank only adds HfO₂ to HfO₂, which should shift nothing, yet its vacuum step lies 0.26 ± 0.05 V from that of the stack with no layer, for an unknown cause. So the zero of these shifts is unsure by about that much, and those from the blank were mostly more negative than the measured ones. This layer's mean shift is negative from the blank and positive from the stack with no layer, so the calculation doesn't show which way it moves a threshold.", "threshold_shift_of_all_cells_V": {"mean": -0.129, "standard_error": 0.079, "cells": 127, "mean_from_the_stack_with_no_layer": 0.136}, "r2SCAN": {"vacuum_step_hafnia_less_silica_eV": -1.673, "slab_gap_eV": 4.265, "highest_filled_state_shares": {"O": 0.94, "Si": 0.0, "Hf": 0.05, "Ta": 0.0, "Dy": 0.0}, "lowest_empty_state_shares": {"O": 0.36, "Si": 0.01, "Hf": 0.13, "Ta": 0.49, "Dy": 0.01}, "threshold_shift_V": 0.277, "largest_force_left_eV_per_angstrom": 1.082, "dopants": {"Dy": {"effective_coordination_number": 5.38, "oxygen_bond_angstrom": 2.231, "share_of_its_oxygens_on_Si": 0.36, "share_of_its_oxygens_on_Hf": 0.36}, "Ta": {"effective_coordination_number": 5.26, "oxygen_bond_angstrom": 1.962, "share_of_its_oxygens_on_Si": 0.36, "share_of_its_oxygens_on_Hf": 0.46}}, "Si_O_Si_bridges": 42, "oxygens_on_one_Si": 12, "O_O_bonds": 0}, "structure_from_the_learned_potentials": {"cell_angstrom": [10.5, 10.5, 30.0], "elements": "O O Si O Si O O O O O Si Si O O O O O O O Si O O Si O O O O O Si O O O O Si O Si O Si O O Si O O O Si O O O Si O Si Si Si Si Si O O O O O O O O O Si Si Si Si O Si O Si O O O Hf O O O O O O O Hf Hf O O O O O Hf Hf O O O O O O Hf Hf O O Hf O Hf O O Hf Hf O Hf Hf O O Hf O Hf O O Hf O O O O O O Hf O Hf O O Hf O O O Hf O Hf Hf O O Hf Hf O Ta O O Dy O O Ta O O O Ta O O Ta Dy O O O O O Ta O O O Ta O", "tags": "11101100100001111100010011001010101110101001101101000000001100000111111121221212111222211121221111211111122112211222122221212222112211121122211211111111111111111111111111", "positions_angstrom": [[2.585, 3.637, 12.013], [10.383, 4.226, 9.895], [2.398, 0.31, 9.739], [2.556, 7.418, 8.938], [9.826, 3.364, 11.221], [4.112, 3.223, 17.548], [2.048, 0.667, 8.111], [3.734, 3.728, 6.178], [1.415, 9.581, 10.068], [0.396, 8.59, 7.894], [4.088, 7.032, 8.588], [5.14, 9.681, 7.059], [4.251, 5.845, 7.501], [0.235, 2.965, 12.472], [5.361, 0.164, 12.289], [8.807, 6.551, 11.601], [3.893, 10.192, 10.092], [2.034, 6.652, 16.278], [7.866, 5.01, 7.789], [4.957, 4.532, 6.862], [5.914, 10.472, 8.261], [8.32, 10.423, 9.408], [1.022, 4.642, 8.752], [4.654, 8.32, 7.798], [6.976, 1.592, 10.906], [6.302, 9.058, 10.425], [7.579, 8.41, 8.089], [7.849, 2.363, 8.528], [7.697, 5.348, 11.379], [9.134, 9.117, 6.017], [8.56, 4.091, 11.961], [1.551, 3.405, 7.84], [6.308, 5.999, 12.031], [1.189, 8.236, 9.242], [4.531, 8.202, 11.937], [0.346, 9.446, 13.927], [1.658, 9.359, 14.885], [7.139, 3.821, 8.608], [3.668, 5.784, 11.867], [9.204, 5.132, 5.646], [2.261, 5.074, 11.383], [6.347, 9.361, 5.984], [3.873, 10.435, 6.386], [2.232, 5.062, 9.76], [4.955, 9.589, 11.181], [7.524, 7.031, 5.902], [0.221, 7.388, 10.198], [9.522, 1.936, 10.528], [2.306, 0.413, 6.528], [2.11, 1.397, 10.9], [7.704, 5.474, 6.24], [7.001, 9.549, 9.084], [0.225, 5.644, 6.033], [2.143, 3.384, 6.298], [7.676, 8.526, 6.464], [5.615, 3.677, 8.079], [6.231, 4.824, 5.834], [2.024, 1.841, 5.794], [5.0, 6.667, 9.844], [7.14, 4.609, 10.04], [0.423, 7.21, 5.577], [0.58, 5.734, 7.627], [1.295, 9.807, 5.862], [1.266, 4.502, 5.469], [0.193, 8.676, 6.302], [4.941, 6.703, 11.455], [10.376, 7.024, 11.731], [8.172, 1.451, 9.849], [0.973, 5.83, 12.058], [3.582, 6.891, 15.803], [7.753, 0.448, 16.625], [6.199, 1.562, 12.324], [9.143, 6.86, 22.696], [3.858, 5.434, 20.854], [7.394, 9.613, 24.47], [5.646, 8.324, 24.09], [3.918, 0.185, 20.734], [2.148, 4.341, 22.507], [5.606, 7.817, 18.911], [3.897, 1.93, 24.529], [7.477, 5.001, 17.187], [9.146, 0.008, 18.689], [5.683, 3.564, 15.262], [9.15, 3.082, 24.095], [0.395, 0.497, 22.996], [5.651, 4.332, 22.51], [0.399, 1.931, 24.524], [5.318, 2.852, 12.464], [0.35, 8.206, 20.39], [6.814, 2.584, 20.229], [9.144, 8.325, 24.089], [9.242, 9.309, 20.469], [3.891, 9.615, 24.464], [7.395, 7.173, 24.517], [7.729, 8.055, 20.16], [0.245, 0.303, 20.875], [3.889, 8.149, 20.686], [10.447, 8.435, 17.5], [7.395, 5.742, 22.99], [7.328, 1.26, 18.875], [7.367, 0.09, 20.742], [1.981, 2.649, 18.786], [5.593, 9.352, 20.326], [0.319, 2.988, 20.553], [2.099, 9.177, 20.364], [3.892, 7.175, 24.516], [3.895, 4.37, 24.462], [2.11, 4.087, 20.365], [0.31, 1.529, 19.136], [0.391, 9.616, 24.461], [3.894, 5.744, 22.99], [7.359, 6.616, 18.778], [7.44, 5.343, 20.764], [7.399, 1.928, 24.531], [3.896, 0.497, 23.002], [0.397, 4.371, 24.458], [3.931, 6.685, 19.194], [5.649, 9.583, 22.512], [2.146, 6.863, 22.692], [5.65, 3.079, 24.097], [2.148, 1.611, 22.708], [2.299, 2.921, 14.429], [5.645, 6.857, 22.7], [2.364, 7.861, 18.712], [2.143, 9.587, 22.506], [9.148, 4.336, 22.507], [2.148, 3.082, 24.092], [5.648, 1.608, 22.715], [3.644, 1.346, 18.909], [2.91, 0.916, 16.726], [9.146, 1.611, 22.711], [7.397, 0.494, 23.003], [0.497, 5.443, 20.916], [3.093, 0.62, 13.642], [8.932, 2.943, 18.882], [2.144, 8.327, 24.086], [2.229, 5.315, 18.774], [5.586, 4.008, 20.532], [0.394, 5.746, 22.985], [7.4, 4.369, 24.465], [9.139, 9.586, 22.51], [9.33, 4.467, 20.391], [0.876, 6.656, 17.872], [0.396, 7.175, 24.512], [6.764, 1.7, 15.484], [5.226, 0.648, 15.435], [9.558, 9.374, 14.996], [1.884, 3.165, 16.551], [0.132, 4.8, 16.743], [8.431, 2.977, 15.54], [5.532, 4.299, 17.002], [0.08, 8.221, 12.832], [4.477, 6.077, 17.004], [3.977, 8.493, 15.787], [3.36, 10.281, 15.307], [7.172, 1.446, 13.659], [10.496, 2.187, 17.139], [1.758, 1.848, 12.78], [4.105, 4.127, 13.593], [7.826, 7.986, 17.215], [6.592, 2.577, 17.444], [3.965, 6.052, 14.52], [5.526, 0.29, 18.773], [9.36, 5.835, 18.839], [9.099, 3.752, 17.045], [3.913, 2.87, 20.324], [5.665, 5.197, 18.916], [1.963, 0.176, 19.015], [8.98, 9.339, 16.804], [0.498, 0.399, 13.189]]}, "structure_after_r2SCAN": {"cell_angstrom": [10.5, 10.5, 30.0], "elements": "O O Si O Si O O O O O Si Si O O O O O O O Si O O Si O O O O O Si O O O O Si O Si O Si O O Si O O O Si O O O Si O Si Si Si Si Si O O O O O O O O O Si Si Si Si O Si O Si O O O Hf O O O O O O O Hf Hf O O O O O Hf Hf O O O O O O Hf Hf O O Hf O Hf O O Hf Hf O Hf Hf O O Hf O Hf O O Hf O O O O O O Hf O Hf O O Hf O O O Hf O Hf Hf O O Hf Hf O Ta O O Dy O O Ta O O O Ta O O Ta Dy O O O O O Ta O O O Ta O", "tags": "11101100100001111100010011001010101110101001101101000000001100000111111121221212111222211121221111211111122112211222122221212222112211121122211211111111111111111111111111", "positions_angstrom": [[2.527, 3.614, 11.908], [10.373, 4.232, 9.89], [2.395, 0.288, 9.708], [2.556, 7.418, 8.938], [9.794, 3.358, 11.195], [3.851, 3.476, 17.06], [2.048, 0.667, 8.111], [3.734, 3.728, 6.178], [1.417, 9.569, 10.08], [0.396, 8.59, 7.894], [4.088, 7.032, 8.588], [5.14, 9.681, 7.059], [4.251, 5.845, 7.501], [0.187, 2.972, 12.46], [5.344, 0.122, 12.249], [8.766, 6.523, 11.555], [3.88, 10.162, 10.065], [2.163, 6.402, 15.922], [7.866, 5.01, 7.789], [4.957, 4.532, 6.862], [5.914, 10.472, 8.261], [8.355, 10.393, 9.36], [1.022, 4.642, 8.752], [4.654, 8.32, 7.798], [7.005, 1.486, 10.841], [6.289, 9.021, 10.404], [7.579, 8.41, 8.089], [7.849, 2.363, 8.528], [7.658, 5.321, 11.372], [9.134, 9.117, 6.017], [8.517, 4.059, 11.939], [1.551, 3.405, 7.84], [6.267, 5.958, 12.043], [1.189, 8.236, 9.242], [4.503, 8.179, 11.922], [0.269, 9.424, 13.852], [1.595, 9.289, 14.779], [7.139, 3.821, 8.608], [3.61, 5.796, 12.001], [9.204, 5.132, 5.646], [2.221, 5.083, 11.381], [6.347, 9.361, 5.984], [3.873, 10.435, 6.386], [2.223, 5.099, 9.76], [4.936, 9.555, 11.147], [7.524, 7.031, 5.902], [0.211, 7.364, 10.167], [9.545, 1.922, 10.492], [2.306, 0.413, 6.528], [2.081, 1.408, 10.816], [7.704, 5.474, 6.24], [7.001, 9.549, 9.084], [0.225, 5.644, 6.033], [2.143, 3.384, 6.298], [7.676, 8.526, 6.464], [5.615, 3.677, 8.079], [6.231, 4.824, 5.834], [2.024, 1.841, 5.794], [4.939, 6.611, 9.873], [7.101, 4.609, 10.032], [0.423, 7.21, 5.577], [0.58, 5.734, 7.627], [1.295, 9.807, 5.862], [1.266, 4.502, 5.469], [0.193, 8.676, 6.302], [4.902, 6.669, 11.476], [10.328, 7.004, 11.687], [8.208, 1.418, 9.803], [0.93, 5.822, 12.056], [3.743, 6.79, 15.734], [7.613, 0.303, 16.542], [6.202, 1.503, 12.228], [8.993, 6.563, 22.467], [3.732, 5.161, 20.647], [7.244, 9.315, 24.24], [5.496, 8.026, 23.861], [3.696, -0.002, 20.527], [1.998, 4.043, 22.277], [5.646, 7.599, 19.06], [3.747, 1.633, 24.299], [7.323, 4.888, 16.816], [9.096, -0.212, 18.454], [5.662, 3.298, 15.018], [9.0, 2.784, 23.865], [0.245, 0.199, 22.766], [5.501, 4.034, 22.28], [0.249, 1.633, 24.294], [5.315, 2.802, 12.243], [0.308, 7.944, 20.144], [6.803, 2.322, 20.133], [8.994, 8.027, 23.859], [9.182, 9.058, 20.222], [3.741, 9.317, 24.235], [7.245, 6.875, 24.287], [8.14, 7.548, 19.696], [0.2, 0.037, 20.636], [3.688, 7.96, 20.528], [10.269, 8.134, 17.243], [7.245, 5.444, 22.761], [7.165, 1.096, 18.607], [7.225, -0.301, 20.459], [1.892, 2.471, 18.528], [5.349, 9.26, 20.161], [0.198, 2.708, 20.289], [1.941, 8.996, 20.117], [3.742, 6.877, 24.287], [3.745, 4.072, 24.232], [1.983, 3.874, 20.11], [0.207, 1.314, 18.84], [0.241, 9.318, 24.231], [3.744, 5.446, 22.761], [7.258, 6.392, 18.457], [7.296, 5.07, 20.56], [7.249, 1.631, 24.302], [3.746, 0.199, 22.773], [0.247, 4.074, 24.228], [3.855, 6.523, 19.094], [5.499, 9.285, 22.282], [1.996, 6.565, 22.463], [5.5, 2.781, 23.867], [1.998, 1.313, 22.478], [2.296, 2.821, 14.256], [5.495, 6.559, 22.47], [2.35, 7.715, 18.392], [1.993, 9.289, 22.277], [8.998, 4.038, 22.277], [1.998, 2.785, 23.863], [5.498, 1.31, 22.485], [3.497, 1.118, 18.616], [2.963, 0.802, 16.528], [8.996, 1.313, 22.481], [7.247, 0.196, 22.774], [0.309, 5.142, 20.678], [3.03, 0.518, 13.453], [8.765, 2.655, 18.613], [1.994, 8.029, 23.856], [2.083, 5.168, 18.578], [5.529, 3.757, 20.264], [0.244, 5.448, 22.755], [7.25, 4.071, 24.235], [8.989, 9.288, 22.28], [9.152, 4.132, 20.17], [0.927, 6.512, 17.49], [0.246, 6.878, 24.283], [6.667, 1.612, 15.359], [5.192, 0.436, 15.175], [9.462, 9.358, 14.879], [1.799, 3.163, 16.317], [0.099, 4.74, 16.396], [8.302, 2.833, 15.487], [5.352, 4.399, 16.598], [0.017, 8.206, 12.768], [4.547, 6.328, 17.095], [4.007, 8.324, 15.384], [3.36, 10.167, 15.084], [7.166, 1.404, 13.541], [10.444, 2.159, 16.928], [1.678, 1.796, 12.674], [4.104, 3.948, 13.43], [7.596, 7.833, 16.915], [6.242, 2.411, 17.312], [4.616, 5.574, 14.936], [5.346, 0.105, 18.575], [9.197, 5.286, 18.472], [9.082, 3.696, 16.896], [3.859, 2.663, 19.958], [5.571, 4.955, 18.643], [1.821, -0.031, 18.702], [8.816, 9.167, 16.65], [0.412, 0.377, 13.113]]}, "notes_on_the_results": {"known_limit": "Where our DFT code holds a lanthanide's 4f shell in the core, it uses pslibrary's PAW files with an added f projector. That projector was set by agreement with VASP, so a repeat in VASP isn't wholly independent. "}, "run_times": ["melt and quench of 2 cells with the learned potential PET-MAD, 64 runs (170 atoms): 2,599 to 6,915 s each on 4 vCPUs (AMD EPYC, Intel Xeon).", "r²SCAN relaxation in our DFT code, 128 runs (170 atoms): 125 to 1,267 s each on 16 vCPUs (AMD EPYC, Intel Xeon).", "HSE06 single point in our DFT code, 4 runs (170 atoms): 543 to 1,200 s each on 16 vCPUs (AMD EPYC, Intel Xeon)."]}